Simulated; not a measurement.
{"formula": "Cu2GaAlSe2S2", "space_group": "C2", "property": "dielectric response", "method": {"name": "r²SCAN perturbation theory, at 0 K", "program": "dft"}, "notes": ["In our tests on crystals that have gaps under 1.5 eV and no Pb or Bi, the electronic permittivity was up to 40% off.", "Our six compounds of Cu had electronic permittivities 15 to 38% too high.", "The indices and the reflectance, at normal incidence, hold well below the gap and above the vibrations, and the polarisability is by Clausius and Mossotti's relation. A single permittivity is a mean over directions, and the single index and the reflectance follow from the mean electronic permittivity. The principal indices are listed lowest first, and the birefringence is their spread.", "Tensors have x along a and y in the plane of a and b, and a Born tensor is that of the atom at its site's listed position, with a row for each direction of the field. An element's sites are numbered in the structure's order.", "The listed frequencies are harmonic, at Γ and transverse, with each degenerate set given once. Stability away from Γ wasn't calculated.", "The static permittivity is for a cell that keeps its shape, so it leaves out any part from a piezoelectric strain.", "The remaining notes are on the crystal's structure and ground state.", "r²SCAN puts Cu's and Ag's filled d levels too high, so such a compound's gap is typically 0.6 to 1.1 eV too narrow, and can close."], "caution": "Some of these results are doubtful; see the notes after them.", "values": {"static_permittivity": 9.5, "electronic_permittivity": 7.32, "ionic_permittivity": 2.18, "refractive_index": 2.71, "principal_refractive_indices": [2.703, 2.705, 2.709], "birefringence": 0.006, "reflectance_below_the_gap": 0.212, "electronic_polarisability_Å3_per_formula_unit": 25.9, "static_permittivity_tensor": [[9.3, 0, 0.07], [0, 9.86, 0], [0.07, 0, 9.33]], "electronic_permittivity_tensor": [[7.34, 0, 0], [0, 7.32, 0], [0, 0, 7.31]], "born_charges_e": [{"site": "Cu1", "mean": 0.74, "tensor": [[0.84, 0, 0.14], [0, 0.78, 0], [-0.04, 0, 0.58]]}, {"site": "Cu2", "mean": 0.75, "tensor": [[0.64, 0, -0.1], [0, 0.74, 0], [0.18, 0, 0.86]]}, {"site": "Ga", "mean": 2.71, "tensor": [[2.68, 0, -0.01], [0, 2.81, 0], [0.01, 0, 2.66]]}, {"site": "Al", "mean": 2.61, "tensor": [[2.53, 0, -0.29], [0, 2.78, 0], [0.27, 0, 2.53]]}, {"site": "Se", "mean": -1.6, "tensor": [[-1.58, 0.46, 0.23], [0.35, -1.7, -0.5], [0.07, -0.45, -1.52]]}, {"site": "S", "mean": -1.8, "tensor": [[-1.77, -0.54, -0.1], [-0.58, -1.85, -0.45], [-0.28, -0.56, -1.79]]}], "infrared_active_frequencies_cm-1": [67, 79, 92, 102, 110, 125, 155, 182, 182, 190, 194, 229, 254, 269, 277, 280, 322, 328, 361, 400, 417], "permittivity_that_each_adds": [0.01, 0.01, 0.04, 0.0, 0.01, 0.02, 0.09, 0.11, 0.1, 0.05, 0.02, 0.18, 0.26, 0.07, 0.01, 0.1, 0.2, 0.08, 0.29, 0.28, 0.26], "other_optical_frequencies_cm-1": [], "highest_polar_longitudinal_frequency_cm-1": 441}, "structure": {"cell": {"a": 7.705, "b": 10.788, "c": 5.462, "beta": 135.1}, "sites": [["Cu", "2a", 0, 0, 0], ["Cu", "2b", 0, 0.2795, 0.5], ["Ga", "2a", 0, 0.5131, 0], ["Al", "2b", 0, 0.7711, 0.5], ["Se", "4c", 0.2442, 0.1417, 0.9971], ["S", "4c", 0.249, 0.8897, 0.5072]], "relaxed_in": "r²SCAN", "starting_structure": "a calculated one from the Materials Project"}, "ground_state": {"method": "r²SCAN", "program": "dft", "energy_above_hull_meV_per_atom": 30, "magnetic_order": "none"}, "notes_on_the_results": {"notes": ["The k-mesh may be coarse for the vibrations. It wasn't refined further, since a small error in their forces would change the static permittivity by under 4%.", "The least direct gap is only 1.34 eV in r²SCAN, whose gaps are usually too narrow, so the electronic permittivity and the figures that follow from it may be too large. In our tests r²SCAN's ε∞ was 7% above measurement in GaAs, but 29% in Cu₂O, whose band edge has d states.", "Of the 2.18 that the ions add to the mean permittivity, 0.29 comes from the vibration at 361 cm⁻¹ (kinetic energy 81% Al and 17% Se), 0.28 from that at 400 cm⁻¹ (54% Al and 42% S) and 0.26 from that at 417 cm⁻¹ (57% Al and 43% S). The lowest vibration that adds 0.1 or more is at 182 cm⁻¹ (63% Se and 26% Cu), and adds 0.11. The polar vibrations' mean frequency, weighted by what each adds and taken over inverse squares, is 264 cm⁻¹. That leaves out those under 155 cm⁻¹, which together add only 0.08.", "The lowest optical vibration's kinetic energy is 66% Cu and 18% Se, and the highest one's 57% Al and 43% S."], "on_the_method": {"known_error": "In our tests against measurements, in r²SCAN, electronic permittivities over 5, in transition metals' compounds, were typically 16% too high (12 crystals), and static ones under 20 in those compounds were 13% off (10, mostly measured at room temperature)."}}, "run_times": {"this_property": ["r²SCAN DFPT Γ-point phonons, permittivity and Born charges with their ground state (8 atoms, 128 k-points, further k-points of its own for the field's response): 93 s on 16 vCPUs (AMD EPYC)."]}}